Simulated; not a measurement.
{"formula": "C10H12O3", "space_group": "P-1", "property": "Bader charges", "method": {"name": "r²SCAN+rVV10, with Bader's analysis of the density", "program": "our DFT code", "known_error": "In our tests on over 100 crystals, our DFT code's and VASP's mean charges of an element differed by 0.01 e in the median, and by about 0.3 e at most, in perchlorates, where our DFT code's match a calculation with all the electrons."}, "notes": ["Sites are numbered by element in the order of the structure's list, and are given only where an element's atoms differ by 0.05 e or more.", "A Bader charge is not an oxidation state: in a salt it's usually smaller, and in an alloy it also counts how the atoms share the space.", "Our own script averages the atoms' charges, and gives any maximum of the density on a bond between two like atoms of a non-metal or metalloid to those atoms.", "The remaining notes are on the crystal's structure and ground state.", "In a crystal of molecules, the gap in r²SCAN+rVV10 was typically 35 to 45% narrower than by G₀W₀ in our tests."], "values": {"mean_charges_e": {"C": 0.25, "H": 0.1, "O": -1.22}, "charges_of_unlike_sites_e": {"C1": 0.51, "C2": 1.7, "C3": -0.02, "C4": -0.05, "C5": 0.45, "C6": -0.02, "C7": -0.05, "C8": 0.01, "C9": 0.0, "C10": -0.04, "H1": 0.09, "H2": 0.04, "H3": 0.09, "H4": 0.03, "H5": 0.01, "H6": 0.03, "H7": 0.06, "H8": 0.03, "H9": 0.03, "H10": 0.06, "H11": 0.04, "H12": 0.66, "O1": -1.16, "O2": -1.24, "O3": -1.25}, "mean_basin_volumes_Å3": {"C": 9.2, "H": 6.0, "O": 14.8}}, "structure": {"cell": {"a": 6.613, "b": 6.734, "c": 10.554, "alpha": 72.62, "beta": 83.16, "gamma": 67.98}, "sites": [["C", "2i", 0.0286, 0.3034, 0.4106], ["C", "2i", 0.2057, 0.5965, 0.5508], ["C", "2i", 0.2229, 0.8086, 0.1524], ["C", "2i", 0.2714, 0.7122, 0.8238], ["C", "2i", 0.307, 0.403, 0.2771], ["C", "2i", 0.3279, 0.3118, 0.941], ["C", "2i", 0.3431, 0.8761, 0.7412], ["C", "2i", 0.3751, 0.5706, 0.1913], ["C", "2i", 0.4097, 0.489, 0.8568], ["C", "2i", 0.4466, 0.1805, 0.3114], ["H", "2i", 0.0404, 0.1755, 0.3628], ["H", "2i", 0.0556, 0.8222, 0.1804], ["H", "2i", 0.1258, 0.2198, 0.5014], ["H", "2i", 0.1061, 0.756, 0.8634], ["H", "2i", 0.1537, 0.3821, 0.9612], ["H", "2i", 0.23, 0.8806, 0.0452], ["H", "2i", 0.237, 0.0499, 0.7156], ["H", "2i", 0.2677, 0.9107, 0.1995], ["H", "2i", 0.3538, 0.1834, 0.8908], ["H", "2i", 0.3946, 0.0523, 0.3786], ["H", "2i", 0.4132, 0.2288, 0.0358], ["H", "2i", 0.4349, 0.6817, 0.4471], ["O", "2i", 0.0976, 0.4717, 0.3255], ["O", "2i", 0.2737, 0.7478, 0.4691], ["O", "2i", 0.3179, 0.3985, 0.5909]], "relaxed_in": "r²SCAN+rVV10", "starting_structure": "a measured one from the Crystallography Open Database"}, "ground_state": {"method": "r²SCAN+rVV10", "program": "our DFT code", "energy_above_hull_meV_per_atom": 153, "magnetic_order": "none"}, "notes_on_the_results": {"notes": ["The remaining notes are on the crystal's structure and ground state.", "Its volume ends 6% smaller than in the measured structure from which it began. The calculation leaves out thermal and zero-point expansion."]}, "run_times": {"this_property": ["Our DFT code, r²SCAN+rVV10 single point with Bader charges (50 atoms, 120 k-points): 26 s on 16 vCPUs (AMD EPYC)."]}}